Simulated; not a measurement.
{"formula": "GaCrTeO6", "space_group": "P4_2nm", "property": "band gap", "method": {"name": "HSE06, without phonons or spin–orbit coupling, but for the values that name the coupling", "program": "dft", "known_error": "In our tests on 44 magnetic insulators of 3d metals, HSE06 missed the measured gap, mostly an edge of absorption, by 0.7 eV on average, and was usually too wide."}, "notes": ["Whether the gap is direct is judged in the zone of the magnetic cell, which is twice as large as the crystal's primitive cell and folds its bands.", "Excitations within a partly filled d shell can absorb light far below this gap.", "That is with the moments along c, and is only an estimate, since a magnet's band edges may be other states in the two methods.", "The remaining notes are on the crystal's structure and ground state.", "r²SCAN+U can choose the wrong magnetic order, or give one to a crystal that really has none."], "values": {"band_gap_eV": 3.57, "gap_type": "indirect", "least_direct_gap_eV": 3.73, "band_gap_with_spin_orbit_eV": 3.57, "sizes_of_the_largest_moments_within_atomic_spheres_μB": {"Cr": 2.45}}, "structure": {"cell": {"a": 4.556, "c": 9.022}, "sites": [["Ga", "2a", 0, 0, 0], ["Cr", "2a", 0, 0, 0.331], ["Te", "2a", 0, 0, 0.6658], ["O", "4c", 0.1925, 0.1925, 0.829], ["O", "4c", 0.1932, 0.1932, 0.5026], ["O", "4c", 0.1992, 0.1992, 0.1644]], "relaxed_in": "r²SCAN+U (U = 1 eV on Cr)", "starting_structure": "a calculated one from the Alexandria database"}, "ground_state": {"method": "r²SCAN+U", "program": "dft", "energy_above_hull_meV_per_atom": 0, "band_gap_eV": 2.26, "band_gap_with_spin_orbit_eV": 2.26, "magnetic_order": "antiferromagnetic"}, "notes_on_the_results": {"notes": ["Spin–orbit coupling doesn't change the gap in r²SCAN+U on this structure, and so is taken not to change HSE06's."]}, "run_times": {"this_property": ["HSE06 single point with band energies (36 atoms, 45 k-points, bands at 9 k-points, spin-polarised): 3.2 min on 32 vCPUs (AMD EPYC)."]}}